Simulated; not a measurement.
{"formula": "ScTi2Ga4", "space_group": "I4/mmm", "property": "surface energy and work function", "of": {"face": "(1 1 0)", "terminations": ["Ga, with 2 Ti at 0.48 Å beneath it as cut", "ScGa2, with Ga at 1.84 Å beneath it as cut"]}, "method": {"name": "r²SCAN on a slab", "program": "dft", "known_error": "In our r²SCAN tests on four faces of Fe and Ni, work functions were 0.25 to 1.0 eV too low, and Fe's mean surface energy matched measurement; other magnets' are untested."}, "notes": ["Those differ slightly, which adds to the error of any difference between the runs, and can by itself fail a check.", "The slab was started in the crystal's magnetic order, and no other was tried at the face.", "The surface stress is rough: in our test on one face of a metal, it went from 0.8 to 1.9 N/m with the mesh and the thickness.", "The moments are sizes, for each element's outermost atoms, however deep those lie. Each is within a sphere whose radius is about 0.4 of its atom's shortest bond, so a change in that bond at the face changes the value by that alone.", "The cut breaks 15.7 Sc–Ti (3.55 Å), 15.7 Ti–Ga (2.73 Å), 11.8 Sc–Ga (2.79 to 3.30 Å) and 7.9 Ga–Ga (2.60 Å) bonds per nm², for the two new faces together.", "The slab's two sides differ, so its energy and stress are their means, and any pair of numbers is in the order of the terminations.", "The slab is bare and stoichiometric. A learned potential (PET-OMat) chose its cut and starting positions, from which r²SCAN relaxed it, with its middle held. A reconstruction may have been missed, and no other thickness was tried.", "The remaining notes are on the crystal's structure and ground state.", "r²SCAN can give a metal moments that are too large, or that the real one lacks, and can choose the wrong order."], "structure": {"cell": {"a": 6.546, "c": 5.494}, "sites": [["Sc", "2a", 0, 0, 0], ["Ti", "4d", 0, 0.5, 0.25], ["Ga", "8h", 0.3017, 0.3017, 0]], "relaxed_in": "r²SCAN", "starting_structure": "a calculated one from the Materials Project", "slab": {"atoms": 42, "thickness_A": 13.9, "surface_cell": {"a": 5.49, "b": 9.26, "gamma": 90.0}}}, "values": {"mean_surface_energy_J_per_m2": 1.61, "work_function_eV": [4.49, 4.25], "mean_tensile_surface_stress_averaged_over_directions_N_per_m": 2.1, "outer_atoms_move_out_from_slab_middle_A": [{"Ga": 0.05}, {"Sc": -0.12, "Ga": 0.09}], "moment_within_spheres_of_topmost_atoms_μB": [{"Ti": 0.76}, {"Ti": 0.69}], "their_moment_within_spheres_in_the_crystal_μB": [{"Ti": 0.66}, {"Ti": 0.66}]}, "ground_state": {"method": "r²SCAN", "program": "dft", "energy_above_hull_meV_per_atom": 0, "magnetic_order": "antiferromagnetic"}, "run_times": {"this_property": ["The learned potential PET-OMat, first guess at the structure, which DFT may not use (14 atoms): 6 s on 4 vCPUs (Intel Xeon).", "The learned potential PET-OMat, screening and relaxations of candidate slabs, 4 runs: from 53 s (at most 96 atoms, 1 face) to 3.4 min (at most 96 atoms, 11 faces) on 16 vCPUs (AMD EPYC), summing to 6.8 min.", "r²SCAN relaxation in a fixed cell (42 atoms, 30 k-points, spin-polarised, cell with vacuum, 3 steps): 5.3 min on 16 vCPUs (AMD EPYC).", "r²SCAN single point, 6 runs (spin-polarised): from 67 s (14 atoms, 1,008 k-points) to 3.9 min (42 atoms, 60 k-points, cell with vacuum) on 16 vCPUs (AMD EPYC), summing to 12 min.", "r²SCAN relaxation in a fixed cell, 2 runs (spin-polarised, cell with vacuum): 71 s (28 atoms, 42 k-points, 5 steps) and 1.9 min (42 atoms, 28 k-points, 4 steps) on 16 vCPUs (AMD EPYC).", "Together these used 7.2 vCPU-hours.", "These runs were for 3 cuts of its faces together."]}}